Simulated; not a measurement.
{"material": "amorphous Al₀.₇Y₀.₃O₁.₀₉N₀.₂₇ on GaN", "family": "amorphous insulators on GaN and silicon carbide", "design": {"channel": "GaN", "host": "Al", "guest": "Y", "share": 0.3, "nitrogen": 0.2}, "what": "one periodic stack of amorphous Al₀.₇Y₀.₃O₁.₀₉N₀.₂₇ and GaN(0001), with two interfaces", "formula": "Al37Ga120Y16H18N137O63", "method": "Quenched from the melt with the learned potential PET-MAD, and partly relaxed in r²SCAN with the channel's inner planes held. The barriers use this stack's line-up, HSE06 edges for the channel, and dielectric-dependent PBE0 edges for the vibrating glass. The channel is two mirrored halves, whose backs are capped with hydrogen and face each other across a gap.", "check_against_measurements": {"summary": "Barriers for holes were compared with 18 photoemission values from three groups, mostly of simple oxides on GaN. A change of insulator within one group's values was 0.63 eV off, against 1.03 eV for predicting no change, but among the metal oxides alone it was hardly better than predicting no change. Barriers for electrons failed the same check (1.6 eV off, no better than no change), and oxynitrides, the interface's own dipole and the other properties are unchecked.", "properties": {"barrier for holes": {"bar": "missed, with an error in a change of 0.63 eV, where 0.5 was allowed and predicting no change gives 1.03", "least_change_taken_as_resolved": "0.65 eV"}}, "failed": {"barrier for electrons": "an error in a change of 1.63 eV, against a bar of 0.50 and 1.60 for predicting no change"}}, "known_limit": "Against 12 measured cases on GaN and SiC, ten of this method's conduction edges were within about 0.8 eV, as often high as low. MgO's was about 3 eV too low, and that of an oxide of Al and Ti 1.5 eV too high. So a change in the barrier for electrons between insulators was no better than predicting none.", "caveats": ["By our own rule, a cell is partly crystallised if its cations' strongest Bragg peak is over half a perfect crystal's. Glassy ones have 0.15 to 0.4 of it, and some lie between.", "The hybrid's gaps of these glasses can miss those of real films by about 2 eV either way. Silica's is 9.9 eV against a measured 8.9 (Afanas'ev and Stesmans, 2000), and MgO's barriers on GaN are 2.3 eV for holes and 0.1 for electrons, against a measured 1.2 and 2.8 (Supardan and colleagues, 2019)."], "against_photoemission": "This very pair wasn't compared. In the check's Al₂O₃ on GaN, the insulator's conduction edge over the channel's valence edge is 0.13 eV above the median of 3 series of measurements (whose values span 0.8 eV), and the barrier for holes is within 0.1 eV of the median of 2 series of measurements (whose values span 0.8 eV). Nitrogen moves the valence edge, and this design may miss by another amount.", "quench_ps": 13.8, "partly_crystallised": false, "strongest_bragg_peak_of_the_cations": 0.192, "barriers_ev": {"electrons": 1.911, "holes": 0.199}, "r2scan_gap_at_one_k_point_ev": 1.805, "largest_force_left_ev_angstrom": 0.084, "structure_from_learned_potential": {"lattice_angstrom": [[9.567, 5.524, 0.0], [-9.567, 5.524, 0.0], [0.0, 0.0, 46.368]], "sites_fractional": [["Ga", 0.0014, 0.4964, 0.6056], ["Ga", 0.1735, 0.8375, 0.6036], ["Ga", 0.002, 0.9996, 0.6032], ["Ga", 0.1708, 0.3316, 0.6053], ["Ga", 0.3313, 0.6634, 0.6051], ["Ga", 0.3433, 0.1709, 0.6058], ["Ga", 0.5013, 0.5006, 0.6002], ["Ga", 0.666, 0.8285, 0.6094], ["Ga", 0.5053, 0.0007, 0.6038], ["Ga", 0.6701, 0.3357, 0.6042], ["Ga", 0.8365, 0.668, 0.6049], ["Ga", 0.8389, 0.165, 0.6047], ["N", 0.1665, 0.6664, 0.5916], ["N", 0.3401, 0.0044, 0.5906], ["N", 0.1731, 0.1669, 0.5915], ["N", 0.3317, 0.4984, 0.5904], ["N", 0.5017, 0.8306, 0.5924], ["N", 0.5036, 0.333, 0.5897], ["N", 0.6709, 0.6696, 0.5907], ["N", 0.831, 0.9941, 0.5917], ["N", 0.6726, 0.1688, 0.5915], ["N", 0.8365, 0.5014, 0.5915], ["N", 0.0035, 0.8331, 0.5911], ["N", 0.0048, 0.33, 0.5912], ["Ga", 0.1664, 0.6664, 0.5492], ["Ga", 0.3344, 0.0011, 0.5487], ["Ga", 0.168, 0.1672, 0.5492], ["Ga", 0.3321, 0.4996, 0.5485], ["Ga", 0.5009, 0.8325, 0.5498], ["Ga", 0.5001, 0.3323, 0.5482], ["Ga", 0.6685, 0.6689, 0.5489], ["Ga", 0.8318, 0.9984, 0.5495], ["Ga", 0.6676, 0.1671, 0.549], ["Ga", 0.8339, 0.5004, 0.5492], ["Ga", 0.0002, 0.833, 0.5488], ["Ga", 0.0008, 0.3328, 0.5491], ["N", 0.0, 0.5, 0.5353], ["N", 0.1667, 0.8333, 0.5353], ["N", 0.0, 0.0, 0.5353], ["N", 0.1667, 0.3333, 0.5353], ["N", 0.3333, 0.6667, 0.5353], ["N", 0.3333, 0.1667, 0.5353], ["N", 0.5, 0.5, 0.5353], ["N", 0.6667, 0.8333, 0.5353], ["N", 0.5, 0.0, 0.5353], ["N", 0.6667, 0.3333, 0.5353], ["N", 0.8333, 0.6667, 0.5353], ["N", 0.8333, 0.1667, 0.5353], ["Ga", 0.0, 0.5, 0.4931], ["Ga", 0.1667, 0.8333, 0.4931], ["Ga", 0.0, 0.0, 0.4931], ["Ga", 0.1667, 0.3333, 0.4931], ["Ga", 0.3333, 0.6667, 0.4931], ["Ga", 0.3333, 0.1667, 0.4931], ["Ga", 0.5, 0.5, 0.4931], ["Ga", 0.6667, 0.8333, 0.4931], ["Ga", 0.5, 0.0, 0.4931], ["Ga", 0.6667, 0.3333, 0.4931], ["Ga", 0.8333, 0.6667, 0.4931], ["Ga", 0.8333, 0.1667, 0.4931], ["N", 0.1667, 0.6667, 0.4793], ["N", 0.3333, 1.0, 0.4793], ["N", 0.1667, 0.1667, 0.4793], ["N", 0.3333, 0.5, 0.4793], ["N", 0.5, 0.8333, 0.4793], ["N", 0.5, 0.3333, 0.4793], ["N", 0.6667, 0.6667, 0.4793], ["N", 0.8333, 1.0, 0.4793], ["N", 0.6667, 0.1667, 0.4793], ["N", 0.8333, 0.5, 0.4793], ["N", 0.0, 0.8333, 0.4793], ["N", 1.0, 0.3333, 0.4793], ["Ga", 0.1667, 0.6667, 0.4371], ["Ga", 0.3333, 1.0, 0.4371], ["Ga", 0.1667, 0.1667, 0.4371], ["Ga", 0.3333, 0.5, 0.4371], ["Ga", 0.5, 0.8333, 0.4371], ["Ga", 0.5, 0.3333, 0.4371], ["Ga", 0.6667, 0.6667, 0.4371], ["Ga", 0.8333, 1.0, 0.4371], ["Ga", 0.6667, 0.1667, 0.4371], ["Ga", 0.8333, 0.5, 0.4371], ["Ga", 0.0, 0.8333, 0.4371], ["Ga", 1.0, 0.3333, 0.4371], ["N", 0.0, 0.5, 0.4233], ["N", 0.1667, 0.8333, 0.4233], ["N", 0.0, 0.0, 0.4233], ["N", 0.1667, 0.3333, 0.4233], ["N", 0.3333, 0.6667, 0.4233], ["N", 0.3333, 0.1667, 0.4233], ["N", 0.5, 0.5, 0.4233], ["N", 0.6667, 0.8333, 0.4233], ["N", 0.5, 0.0, 0.4233], ["N", 0.6667, 0.3333, 0.4233], ["N", 0.8333, 0.6667, 0.4233], ["N", 0.8333, 0.1667, 0.4233], ["Ga", 0.0, 0.5, 0.3811], ["Ga", 0.1667, 0.8333, 0.3811], ["Ga", 0.0, 0.0, 0.3811], ["Ga", 0.1667, 0.3333, 0.3811], ["Ga", 0.3333, 0.6667, 0.3811], ["Ga", 0.3333, 0.1667, 0.3811], ["Ga", 0.5, 0.5, 0.3811], ["Ga", 0.6667, 0.8333, 0.3811], ["Ga", 0.5, 0.0, 0.3811], ["Ga", 0.6667, 0.3333, 0.3811], ["Ga", 0.8333, 0.6667, 0.3811], ["Ga", 0.8333, 0.1667, 0.3811], ["N", 0.1667, 0.6667, 0.3673], ["N", 0.3333, 1.0, 0.3673], ["N", 0.1667, 0.1667, 0.3673], ["N", 0.3333, 0.5, 0.3673], ["N", 0.5, 0.8333, 0.3673], ["N", 0.5, 0.3333, 0.3673], ["N", 0.6667, 0.6667, 0.3673], ["N", 0.8333, 1.0, 0.3673], ["N", 0.6667, 0.1667, 0.3673], ["N", 0.8333, 0.5, 0.3673], ["N", 0.0, 0.8333, 0.3673], ["N", 1.0, 0.3333, 0.3673], ["H", 0.3333, 1.0, 0.3453], ["H", 0.1667, 0.1667, 0.3453], ["H", 0.3333, 0.5, 0.3453], ["H", 0.5, 0.8333, 0.3453], ["H", 0.6667, 0.6667, 0.3453], ["H", 0.6667, 0.1667, 0.3453], ["H", 0.8333, 0.5, 0.3453], ["H", 0.0, 0.8333, 0.3453], ["H", 1.0, 0.3333, 0.3453], ["Ga", 0.9977, 0.5058, 0.0028], ["Ga", 0.1636, 0.8403, 0.0011], ["Ga", 0.9963, 0.0009, 0.0008], ["Ga", 0.1671, 0.3352, 0.9995], ["Ga", 0.3224, 0.6597, 0.9988], ["Ga", 0.3352, 0.1677, 0.0004], ["Ga", 0.501, 0.5012, 0.9997], ["Ga", 0.6586, 0.8327, 0.9998], ["Ga", 0.4946, 0.9966, 0.0], ["Ga", 0.6666, 0.3301, 0.001], ["Ga", 0.8315, 0.6733, 0.0013], ["Ga", 0.8376, 0.1676, 0.9977], ["N", 0.1651, 0.6717, 0.0149], ["N", 0.3335, 0.0022, 0.0148], ["N", 0.1661, 0.1676, 0.0132], ["N", 0.3335, 0.5002, 0.0135], ["N", 0.4917, 0.8289, 0.0132], ["N", 0.5013, 0.335, 0.0137], ["N", 0.6631, 0.6697, 0.0141], ["N", 0.8274, 0.9984, 0.0132], ["N", 0.6664, 0.1613, 0.0126], ["N", 0.8291, 0.503, 0.0149], ["N", 0.9972, 0.8368, 0.0152], ["N", 0.9995, 0.3364, 0.0131], ["Ga", 0.1674, 0.6678, 0.0564], ["Ga", 0.3336, 0.0003, 0.0564], ["Ga", 0.1669, 0.1669, 0.0558], ["Ga", 0.3336, 0.5003, 0.0557], ["Ga", 0.4987, 0.8325, 0.0556], ["Ga", 0.5004, 0.3338, 0.056], ["Ga", 0.666, 0.6671, 0.0561], ["Ga", 0.8323, 0.9996, 0.0557], ["Ga", 0.6669, 0.1654, 0.0555], ["Ga", 0.8327, 0.5006, 0.0566], ["Ga", 0.9998, 0.8336, 0.0567], ["Ga", 0.9998, 0.3332, 0.0558], ["N", 0.0, 0.5, 0.0698], ["N", 0.1667, 0.8333, 0.0698], ["N", 0.0, 0.0, 0.0698], ["N", 0.1667, 0.3333, 0.0698], ["N", 0.3333, 0.6667, 0.0698], ["N", 0.3333, 0.1667, 0.0698], ["N", 0.5, 0.5, 0.0698], ["N", 0.6667, 0.8333, 0.0698], ["N", 0.5, 0.0, 0.0698], ["N", 0.6667, 0.3333, 0.0698], ["N", 0.8333, 0.6667, 0.0698], ["N", 0.8333, 0.1667, 0.0698], ["Ga", 0.0, 0.5, 0.112], ["Ga", 0.1667, 0.8333, 0.112], ["Ga", 0.0, 0.0, 0.112], ["Ga", 0.1667, 0.3333, 0.112], ["Ga", 0.3333, 0.6667, 0.112], ["Ga", 0.3333, 0.1667, 0.112], ["Ga", 0.5, 0.5, 0.112], ["Ga", 0.6667, 0.8333, 0.112], ["Ga", 0.5, 0.0, 0.112], ["Ga", 0.6667, 0.3333, 0.112], ["Ga", 0.8333, 0.6667, 0.112], ["Ga", 0.8333, 0.1667, 0.112], ["N", 0.1667, 0.6667, 0.1258], ["N", 0.3333, 1.0, 0.1258], ["N", 0.1667, 0.1667, 0.1258], ["N", 0.3333, 0.5, 0.1258], ["N", 0.5, 0.8333, 0.1258], ["N", 0.5, 0.3333, 0.1258], ["N", 0.6667, 0.6667, 0.1258], ["N", 0.8333, 1.0, 0.1258], ["N", 0.6667, 0.1667, 0.1258], ["N", 0.8333, 0.5, 0.1258], ["N", 0.0, 0.8333, 0.1258], ["N", 1.0, 0.3333, 0.1258], ["Ga", 0.1667, 0.6667, 0.168], ["Ga", 0.3333, 1.0, 0.168], ["Ga", 0.1667, 0.1667, 0.168], ["Ga", 0.3333, 0.5, 0.168], ["Ga", 0.5, 0.8333, 0.168], ["Ga", 0.5, 0.3333, 0.168], ["Ga", 0.6667, 0.6667, 0.168], ["Ga", 0.8333, 1.0, 0.168], ["Ga", 0.6667, 0.1667, 0.168], ["Ga", 0.8333, 0.5, 0.168], ["Ga", 0.0, 0.8333, 0.168], ["Ga", 1.0, 0.3333, 0.168], ["N", 0.0, 0.5, 0.1818], ["N", 0.1667, 0.8333, 0.1818], ["N", 0.0, 0.0, 0.1818], ["N", 0.1667, 0.3333, 0.1818], ["N", 0.3333, 0.6667, 0.1818], ["N", 0.3333, 0.1667, 0.1818], ["N", 0.5, 0.5, 0.1818], ["N", 0.6667, 0.8333, 0.1818], ["N", 0.5, 0.0, 0.1818], ["N", 0.6667, 0.3333, 0.1818], ["N", 0.8333, 0.6667, 0.1818], ["N", 0.8333, 0.1667, 0.1818], ["Ga", 0.0, 0.5, 0.224], ["Ga", 0.1667, 0.8333, 0.224], ["Ga", 0.0, 0.0, 0.224], ["Ga", 0.1667, 0.3333, 0.224], ["Ga", 0.3333, 0.6667, 0.224], ["Ga", 0.3333, 0.1667, 0.224], ["Ga", 0.5, 0.5, 0.224], ["Ga", 0.6667, 0.8333, 0.224], ["Ga", 0.5, 0.0, 0.224], ["Ga", 0.6667, 0.3333, 0.224], ["Ga", 0.8333, 0.6667, 0.224], ["Ga", 0.8333, 0.1667, 0.224], ["N", 0.1667, 0.6667, 0.2379], ["N", 0.3333, 1.0, 0.2379], ["N", 0.1667, 0.1667, 0.2379], ["N", 0.3333, 0.5, 0.2379], ["N", 0.5, 0.8333, 0.2379], ["N", 0.5, 0.3333, 0.2379], ["N", 0.6667, 0.6667, 0.2379], ["N", 0.8333, 1.0, 0.2379], ["N", 0.6667, 0.1667, 0.2379], ["N", 0.8333, 0.5, 0.2379], ["N", 0.0, 0.8333, 0.2379], ["N", 1.0, 0.3333, 0.2379], ["H", 0.3333, 1.0, 0.2599], ["H", 0.1667, 0.1667, 0.2599], ["H", 0.3333, 0.5, 0.2599], ["H", 0.5, 0.8333, 0.2599], ["H", 0.6667, 0.6667, 0.2599], ["H", 0.6667, 0.1667, 0.2599], ["H", 0.8333, 0.5, 0.2599], ["H", 0.0, 0.8333, 0.2599], ["H", 1.0, 0.3333, 0.2599], ["O", 0.8722, 0.1631, 0.9585], ["Al", 0.6887, 0.1713, 0.7836], ["O", 0.479, 0.6096, 0.8564], ["O", 0.3912, 0.4566, 0.7363], ["O", 0.6543, 0.9998, 0.6946], ["O", 0.3642, 0.163, 0.9612], ["N", 0.8431, 0.1732, 0.7702], ["Al", 0.1855, 0.4685, 0.9364], ["Al", 0.5365, 0.5659, 0.7152], ["O", 0.3169, 0.4858, 0.912], ["Al", 0.2709, 0.8352, 0.8866], ["Al", 0.1587, 0.0365, 0.8976], ["Y", 0.1081, 0.7433, 0.8143], ["O", 0.6485, 0.3287, 0.6444], ["O", 0.9935, 0.1375, 0.8218], ["Al", 0.8073, 0.5105, 0.776], ["Al", 0.6599, 0.6721, 0.9454], ["Al", 0.7262, 0.5686, 0.8319], ["O", 0.5663, 0.0513, 0.7576], ["O", 0.1927, 0.4658, 0.7563], ["Al", 0.8237, 0.8914, 0.8885], ["O", 0.9121, 0.089, 0.716], ["Al", 0.9589, 0.7752, 0.8708], ["O", 0.1402, 0.0543, 0.6902], ["O", 0.6867, 0.7069, 0.8201], ["Y", 0.3614, 0.9241, 0.7398], ["Al", 0.0739, 0.0478, 0.838], ["Y", 0.7858, 0.2449, 0.9254], ["O", 0.6774, 0.3308, 0.7855], ["O", 0.249, 0.3956, 0.8485], ["Y", 0.9831, 0.3342, 0.7379], ["O", 0.1507, 0.1642, 0.9192], ["O", 0.5005, 0.8131, 0.8144], ["Y", 0.9927, 0.5291, 0.8841], ["O", 0.6716, 0.8964, 0.8669], ["O", 0.2285, 0.9993, 0.7548], ["Al", 0.9888, 0.8433, 0.9445], ["N", 0.5503, 0.4075, 0.8321], ["Al", 0.2674, 0.4893, 0.6664], ["O", 0.1495, 0.7008, 0.9114], ["O", 0.7278, 0.5784, 0.7517], ["O", 0.3159, 0.6391, 0.6445], ["Al", 0.693, 0.5239, 0.8948], ["Al", 0.3237, 0.5332, 0.8766], ["O", 0.2095, 0.591, 0.8668], ["Y", 0.0251, 0.8197, 0.6725], ["Al", 0.8282, 0.5163, 0.9516], ["O", 0.5233, 0.51, 0.9594], ["Y", 0.0665, 0.0269, 0.7339], ["O", 0.3095, 0.8504, 0.7911], ["Al", 0.2872, 0.5436, 0.7232], ["O", 0.6106, 0.7971, 0.9583], ["O", 0.1122, 0.9651, 0.8087], ["Y", 0.8409, 0.9948, 0.6726], ["O", 0.3601, 0.7244, 0.735], ["O", 0.4623, 0.9626, 0.9592], ["N", 0.8766, 0.6466, 0.804], ["O", 0.0163, 0.6378, 0.6892], ["Al", 0.1829, 0.1568, 0.6587], ["Al", 0.9545, 0.1104, 0.7846], ["O", 0.9102, 0.4838, 0.7511], ["O", 0.9111, 0.7987, 0.7159], ["Al", 0.3291, 0.0037, 0.9443], ["O", 0.4988, 0.0052, 0.6442], ["O", 0.6405, 0.7439, 0.7287], ["O", 0.6895, 0.6843, 0.9076], ["O", 0.5256, 0.3701, 0.8973], ["Al", 0.9869, 0.1198, 0.9365], ["O", 0.9852, 0.4541, 0.6429], ["N", 0.3591, 0.1831, 0.6494], ["O", 0.9616, 0.3683, 0.8508], ["Al", 0.8657, 0.8177, 0.808], ["Y", 0.8212, 0.5345, 0.7127], ["N", 0.6176, 0.5025, 0.6888], ["Y", 0.713, 0.9816, 0.7405], ["O", 0.021, 0.0194, 0.6432], ["Al", 0.5207, 0.3628, 0.6592], ["O", 0.9788, 0.9858, 0.9607], ["Al", 0.1333, 0.4593, 0.838], ["N", 0.289, 0.6509, 0.9575], ["Al", 0.6591, 0.6391, 0.6581], ["Al", 0.2764, 0.0672, 0.7904], ["O", 0.8658, 0.0537, 0.906], ["Al", 0.5127, 0.2861, 0.8027], ["Al", 0.0146, 0.4837, 0.6789], ["O", 0.8063, 0.4738, 0.9152], ["O", 0.3627, 0.9476, 0.6928], ["Y", 0.4603, 0.175, 0.8667], ["N", 0.8204, 0.5921, 0.8657], ["O", 0.4457, 0.8316, 0.9077], ["O", 0.1785, 0.3385, 0.9599], ["O", 0.1172, 0.7774, 0.8612], ["N", 0.6562, 0.8036, 0.6511], ["N", 0.8682, 0.91, 0.7723], ["N", 0.9127, 0.8889, 0.8498], ["Al", 0.4581, 0.8048, 0.9445], ["O", 0.2026, 0.3245, 0.6469], ["O", 0.1145, 0.2034, 0.7641], ["Al", 0.5903, 0.7676, 0.8387], ["O", 0.3629, 0.2556, 0.7815], ["Y", 0.3351, 0.6597, 0.7835], ["O", 0.5123, 0.497, 0.6396], ["O", 0.8323, 0.6862, 0.6454], ["N", 0.157, 0.8566, 0.9599], ["O", 0.3704, 0.489, 0.797], ["Al", 0.558, 0.9566, 0.8827], ["Al", 0.1519, 0.6952, 0.9485], ["N", 0.3103, 0.0097, 0.9051], ["N", 0.8261, 0.6804, 0.9595], ["Y", 0.473, 0.814, 0.6752], ["Y", 0.8174, 0.1482, 0.8504], ["O", 0.8511, 0.3561, 0.6975], ["O", 0.6547, 0.0901, 0.8182], ["O", 0.4179, 0.5928, 0.691], ["O", 0.8292, 0.143, 0.6446], ["N", 0.66, 0.1464, 0.8849], ["O", 0.9966, 0.551, 0.9633], ["O", 0.1981, 0.8758, 0.643], ["O", 0.7158, 0.3421, 0.9627], ["O", 0.0186, 0.3954, 0.9183], ["Y", 0.3683, 0.3285, 0.9312], ["Al", 0.4184, 0.4611, 0.8311], ["Y", 0.7005, 0.1916, 0.6694], ["Al", 0.4609, 0.9577, 0.8185], ["N", 0.9831, 0.8729, 0.9051], ["Al", 0.3517, 0.0118, 0.6591], ["Al", 0.7908, 0.7586, 0.7461], ["O", 0.2114, 0.1118, 0.8627], ["O", 0.1455, 0.5674, 0.8096], ["Al", 0.2889, 0.3627, 0.768], ["N", 0.1455, 0.4556, 0.6964], ["N", 0.4214, 0.1054, 0.8161], ["O", 0.4135, 0.9205, 0.8584]]}, "structure_after_r2scan": {"lattice_angstrom": [[9.567, 5.524, 0.0], [-9.567, 5.524, 0.0], [0.0, 0.0, 46.368]], "sites_fractional": [["Ga", 0.0041, 0.4984, 0.6057], ["Ga", 0.176, 0.8394, 0.6038], ["Ga", 0.0046, 0.002, 0.6036], ["Ga", 0.1739, 0.334, 0.6055], ["Ga", 0.3343, 0.6659, 0.6055], ["Ga", 0.3462, 0.1728, 0.6059], ["Ga", 0.5045, 0.5026, 0.6002], ["Ga", 0.6686, 0.8302, 0.6098], ["Ga", 0.5079, 0.0023, 0.6041], ["Ga", 0.6725, 0.337, 0.6043], ["Ga", 0.8391, 0.6701, 0.6052], ["Ga", 0.8412, 0.1671, 0.6051], ["N", 0.1693, 0.6686, 0.5916], ["N", 0.3427, 0.0061, 0.5906], ["N", 0.1758, 0.1692, 0.5916], ["N", 0.3347, 0.5006, 0.5906], ["N", 0.5043, 0.8325, 0.5925], ["N", 0.5062, 0.3347, 0.5897], ["N", 0.6738, 0.6716, 0.5907], ["N", 0.834, 0.9966, 0.5919], ["N", 0.675, 0.1704, 0.5915], ["N", 0.839, 0.5033, 0.5916], ["N", 0.0061, 0.8354, 0.5913], ["N", 0.0074, 0.3318, 0.5913], ["Ga", 0.1668, 0.6667, 0.5495], ["Ga", 0.3347, 0.0014, 0.5489], ["Ga", 0.1684, 0.1676, 0.5493], ["Ga", 0.3323, 0.4999, 0.5487], ["Ga", 0.5012, 0.8329, 0.55], ["Ga", 0.5004, 0.3324, 0.5483], ["Ga", 0.6689, 0.6693, 0.5491], ["Ga", 0.8322, 0.9987, 0.5498], ["Ga", 0.6679, 0.1673, 0.5492], ["Ga", 0.8341, 0.5008, 0.5494], ["Ga", 0.0005, 0.8333, 0.5491], ["Ga", 0.001, 0.3328, 0.5493], ["N", 0.0, 0.5, 0.5353], ["N", 0.1667, 0.8333, 0.5353], ["N", 0.0, 0.0, 0.5353], ["N", 0.1667, 0.3333, 0.5353], ["N", 0.3333, 0.6667, 0.5353], ["N", 0.3333, 0.1667, 0.5353], ["N", 0.5, 0.5, 0.5353], ["N", 0.6667, 0.8333, 0.5353], ["N", 0.5, 0.0, 0.5353], ["N", 0.6667, 0.3333, 0.5353], ["N", 0.8333, 0.6667, 0.5353], ["N", 0.8333, 0.1667, 0.5353], ["Ga", 0.0, 0.5, 0.4931], ["Ga", 0.1667, 0.8333, 0.4931], ["Ga", 0.0, 0.0, 0.4931], ["Ga", 0.1667, 0.3333, 0.4931], ["Ga", 0.3333, 0.6667, 0.4931], ["Ga", 0.3333, 0.1667, 0.4931], ["Ga", 0.5, 0.5, 0.4931], ["Ga", 0.6667, 0.8333, 0.4931], ["Ga", 0.5, 0.0, 0.4931], ["Ga", 0.6667, 0.3333, 0.4931], ["Ga", 0.8333, 0.6667, 0.4931], ["Ga", 0.8333, 0.1667, 0.4931], ["N", 0.1667, 0.6667, 0.4793], ["N", 0.3333, 1.0, 0.4793], ["N", 0.1667, 0.1667, 0.4793], ["N", 0.3333, 0.5, 0.4793], ["N", 0.5, 0.8333, 0.4793], ["N", 0.5, 0.3333, 0.4793], ["N", 0.6667, 0.6667, 0.4793], ["N", 0.8333, 1.0, 0.4793], ["N", 0.6667, 0.1667, 0.4793], ["N", 0.8333, 0.5, 0.4793], ["N", 0.0, 0.8333, 0.4793], ["N", 1.0, 0.3333, 0.4793], ["Ga", 0.1667, 0.6667, 0.4371], ["Ga", 0.3333, 1.0, 0.4371], ["Ga", 0.1667, 0.1667, 0.4371], ["Ga", 0.3333, 0.5, 0.4371], ["Ga", 0.5, 0.8333, 0.4371], ["Ga", 0.5, 0.3333, 0.4371], ["Ga", 0.6667, 0.6667, 0.4371], ["Ga", 0.8333, 1.0, 0.4371], ["Ga", 0.6667, 0.1667, 0.4371], ["Ga", 0.8333, 0.5, 0.4371], ["Ga", 0.0, 0.8333, 0.4371], ["Ga", 1.0, 0.3333, 0.4371], ["N", 0.0, 0.5, 0.4233], ["N", 0.1667, 0.8333, 0.4233], ["N", 0.0, 0.0, 0.4233], ["N", 0.1667, 0.3333, 0.4233], ["N", 0.3333, 0.6667, 0.4233], ["N", 0.3333, 0.1667, 0.4233], ["N", 0.5, 0.5, 0.4233], ["N", 0.6667, 0.8333, 0.4233], ["N", 0.5, 0.0, 0.4233], ["N", 0.6667, 0.3333, 0.4233], ["N", 0.8333, 0.6667, 0.4233], ["N", 0.8333, 0.1667, 0.4233], ["Ga", 0.0, 0.5, 0.3811], ["Ga", 0.1667, 0.8333, 0.3811], ["Ga", 0.0, 0.0, 0.3811], ["Ga", 0.1667, 0.3333, 0.3811], ["Ga", 0.3333, 0.6667, 0.3811], ["Ga", 0.3333, 0.1667, 0.3811], ["Ga", 0.5, 0.5, 0.3811], ["Ga", 0.6667, 0.8333, 0.3811], ["Ga", 0.5, 0.0, 0.3811], ["Ga", 0.6667, 0.3333, 0.3811], ["Ga", 0.8333, 0.6667, 0.3811], ["Ga", 0.8333, 0.1667, 0.3811], ["N", 0.1667, 0.6667, 0.3673], ["N", 0.3333, 1.0, 0.3673], ["N", 0.1667, 0.1667, 0.3673], ["N", 0.3333, 0.5, 0.3673], ["N", 0.5, 0.8333, 0.3673], ["N", 0.5, 0.3333, 0.3673], ["N", 0.6667, 0.6667, 0.3673], ["N", 0.8333, 1.0, 0.3673], ["N", 0.6667, 0.1667, 0.3673], ["N", 0.8333, 0.5, 0.3673], ["N", 0.0, 0.8333, 0.3673], ["N", 1.0, 0.3333, 0.3673], ["H", 0.3333, 1.0, 0.3453], ["H", 0.1667, 0.1667, 0.3453], ["H", 0.3333, 0.5, 0.3453], ["H", 0.5, 0.8333, 0.3453], ["H", 0.6667, 0.6667, 0.3453], ["H", 0.6667, 0.1667, 0.3453], ["H", 0.8333, 0.5, 0.3453], ["H", 0.0, 0.8333, 0.3453], ["H", 1.0, 0.3333, 0.3453], ["Ga", 0.9939, 0.5034, 0.0026], ["Ga", 0.1597, 0.8385, 0.0008], ["Ga", 0.9932, 0.9992, 0.0004], ["Ga", 0.1612, 0.3309, 0.9992], ["Ga", 0.3187, 0.6572, 0.9987], ["Ga", 0.3326, 0.165, 0.0001], ["Ga", 0.4965, 0.4969, 0.0009], ["Ga", 0.6553, 0.8295, 0.9996], ["Ga", 0.4907, 0.9932, 0.9997], ["Ga", 0.663, 0.328, 0.0007], ["Ga", 0.8287, 0.671, 0.0011], ["Ga", 0.833, 0.165, 0.9975], ["N", 0.1618, 0.6698, 0.0147], ["N", 0.3306, 0.9995, 0.0147], ["N", 0.1636, 0.1656, 0.0131], ["N", 0.3279, 0.4963, 0.0134], ["N", 0.489, 0.8263, 0.0132], ["N", 0.498, 0.3313, 0.0142], ["N", 0.6601, 0.6674, 0.0143], ["N", 0.8243, 0.9959, 0.0132], ["N", 0.6625, 0.1587, 0.0125], ["N", 0.826, 0.5008, 0.015], ["N", 0.994, 0.8355, 0.0152], ["N", 0.9958, 0.3343, 0.0132], ["Ga", 0.1669, 0.6677, 0.0562], ["Ga", 0.3333, 1.0, 0.0563], ["Ga", 0.1666, 0.1666, 0.0556], ["Ga", 0.3325, 0.4998, 0.0556], ["Ga", 0.4984, 0.8322, 0.0555], ["Ga", 0.5, 0.3331, 0.056], ["Ga", 0.6661, 0.6672, 0.0561], ["Ga", 0.8317, 0.9993, 0.0555], ["Ga", 0.6664, 0.1651, 0.0552], ["Ga", 0.8323, 0.5004, 0.0565], ["Ga", 0.9995, 0.8336, 0.0565], ["Ga", 0.9994, 0.3331, 0.0556], ["N", 0.0, 0.5, 0.0698], ["N", 0.1667, 0.8333, 0.0698], ["N", 0.0, 0.0, 0.0698], ["N", 0.1667, 0.3333, 0.0698], ["N", 0.3333, 0.6667, 0.0698], ["N", 0.3333, 0.1667, 0.0698], ["N", 0.5, 0.5, 0.0698], ["N", 0.6667, 0.8333, 0.0698], ["N", 0.5, 0.0, 0.0698], ["N", 0.6667, 0.3333, 0.0698], ["N", 0.8333, 0.6667, 0.0698], ["N", 0.8333, 0.1667, 0.0698], ["Ga", 0.0, 0.5, 0.112], ["Ga", 0.1667, 0.8333, 0.112], ["Ga", 0.0, 0.0, 0.112], ["Ga", 0.1667, 0.3333, 0.112], ["Ga", 0.3333, 0.6667, 0.112], ["Ga", 0.3333, 0.1667, 0.112], ["Ga", 0.5, 0.5, 0.112], ["Ga", 0.6667, 0.8333, 0.112], ["Ga", 0.5, 0.0, 0.112], ["Ga", 0.6667, 0.3333, 0.112], ["Ga", 0.8333, 0.6667, 0.112], ["Ga", 0.8333, 0.1667, 0.112], ["N", 0.1667, 0.6667, 0.1258], ["N", 0.3333, 1.0, 0.1258], ["N", 0.1667, 0.1667, 0.1258], ["N", 0.3333, 0.5, 0.1258], ["N", 0.5, 0.8333, 0.1258], ["N", 0.5, 0.3333, 0.1258], ["N", 0.6667, 0.6667, 0.1258], ["N", 0.8333, 1.0, 0.1258], ["N", 0.6667, 0.1667, 0.1258], ["N", 0.8333, 0.5, 0.1258], ["N", 0.0, 0.8333, 0.1258], ["N", 1.0, 0.3333, 0.1258], ["Ga", 0.1667, 0.6667, 0.168], ["Ga", 0.3333, 1.0, 0.168], ["Ga", 0.1667, 0.1667, 0.168], ["Ga", 0.3333, 0.5, 0.168], ["Ga", 0.5, 0.8333, 0.168], ["Ga", 0.5, 0.3333, 0.168], ["Ga", 0.6667, 0.6667, 0.168], ["Ga", 0.8333, 1.0, 0.168], ["Ga", 0.6667, 0.1667, 0.168], ["Ga", 0.8333, 0.5, 0.168], ["Ga", 0.0, 0.8333, 0.168], ["Ga", 1.0, 0.3333, 0.168], ["N", 0.0, 0.5, 0.1818], ["N", 0.1667, 0.8333, 0.1818], ["N", 0.0, 0.0, 0.1818], ["N", 0.1667, 0.3333, 0.1818], ["N", 0.3333, 0.6667, 0.1818], ["N", 0.3333, 0.1667, 0.1818], ["N", 0.5, 0.5, 0.1818], ["N", 0.6667, 0.8333, 0.1818], ["N", 0.5, 0.0, 0.1818], ["N", 0.6667, 0.3333, 0.1818], ["N", 0.8333, 0.6667, 0.1818], ["N", 0.8333, 0.1667, 0.1818], ["Ga", 0.0, 0.5, 0.224], ["Ga", 0.1667, 0.8333, 0.224], ["Ga", 0.0, 0.0, 0.224], ["Ga", 0.1667, 0.3333, 0.224], ["Ga", 0.3333, 0.6667, 0.224], ["Ga", 0.3333, 0.1667, 0.224], ["Ga", 0.5, 0.5, 0.224], ["Ga", 0.6667, 0.8333, 0.224], ["Ga", 0.5, 0.0, 0.224], ["Ga", 0.6667, 0.3333, 0.224], ["Ga", 0.8333, 0.6667, 0.224], ["Ga", 0.8333, 0.1667, 0.224], ["N", 0.1667, 0.6667, 0.2379], ["N", 0.3333, 1.0, 0.2379], ["N", 0.1667, 0.1667, 0.2379], ["N", 0.3333, 0.5, 0.2379], ["N", 0.5, 0.8333, 0.2379], ["N", 0.5, 0.3333, 0.2379], ["N", 0.6667, 0.6667, 0.2379], ["N", 0.8333, 1.0, 0.2379], ["N", 0.6667, 0.1667, 0.2379], ["N", 0.8333, 0.5, 0.2379], ["N", 0.0, 0.8333, 0.2379], ["N", 1.0, 0.3333, 0.2379], ["H", 0.3333, 1.0, 0.2599], ["H", 0.1667, 0.1667, 0.2599], ["H", 0.3333, 0.5, 0.2599], ["H", 0.5, 0.8333, 0.2599], ["H", 0.6667, 0.6667, 0.2599], ["H", 0.6667, 0.1667, 0.2599], ["H", 0.8333, 0.5, 0.2599], ["H", 0.0, 0.8333, 0.2599], ["H", 1.0, 0.3333, 0.2599], ["O", 0.8648, 0.1598, 0.9586], ["Al", 0.6935, 0.1781, 0.7833], ["O", 0.4824, 0.6159, 0.8569], ["O", 0.3989, 0.4635, 0.7369], ["O", 0.659, 0.0034, 0.6949], ["O", 0.3627, 0.1594, 0.9611], ["N", 0.8486, 0.1802, 0.7702], ["Al", 0.1829, 0.4648, 0.9361], ["Al", 0.5436, 0.57, 0.7153], ["O", 0.3163, 0.4823, 0.9125], ["Al", 0.2686, 0.8285, 0.886], ["Al", 0.1608, 0.0356, 0.8973], ["Y", 0.1146, 0.7522, 0.8142], ["O", 0.6532, 0.3308, 0.6444], ["O", 0.9995, 0.1457, 0.8218], ["Al", 0.8133, 0.5173, 0.7764], ["Al", 0.6488, 0.6583, 0.9461], ["Al", 0.7278, 0.5721, 0.832], ["O", 0.5728, 0.0587, 0.7571], ["O", 0.1997, 0.4733, 0.7563], ["Al", 0.8504, 0.9293, 0.8855], ["O", 0.9171, 0.0938, 0.716], ["Al", 0.9529, 0.7759, 0.8705], ["O", 0.147, 0.0596, 0.6903], ["O", 0.6909, 0.7116, 0.8203], ["Y", 0.3669, 0.9293, 0.7401], ["Al", 0.0807, 0.055, 0.8371], ["Y", 0.7869, 0.2435, 0.9245], ["O", 0.683, 0.3376, 0.7858], ["O", 0.2522, 0.4031, 0.8498], ["Y", 0.9894, 0.341, 0.738], ["O", 0.1596, 0.1644, 0.9193], ["O", 0.5071, 0.818, 0.8145], ["Y", 0.9902, 0.5324, 0.884], ["O", 0.6811, 0.9035, 0.8674], ["O", 0.2359, 0.0074, 0.7543], ["Al", 0.9824, 0.8447, 0.9441], ["N", 0.5523, 0.4123, 0.8323], ["Al", 0.2721, 0.4935, 0.6666], ["O", 0.1463, 0.701, 0.9117], ["O", 0.7344, 0.5854, 0.7519], ["O", 0.3218, 0.6437, 0.6448], ["Al", 0.6861, 0.5105, 0.8944], ["Al", 0.3293, 0.5411, 0.8777], ["O", 0.2162, 0.6016, 0.868], ["Y", 0.0305, 0.8247, 0.6731], ["Al", 0.8239, 0.514, 0.951], ["O", 0.513, 0.4995, 0.9613], ["Y", 0.0719, 0.0334, 0.7341], ["O", 0.3157, 0.854, 0.7901], ["Al", 0.2944, 0.5488, 0.7232], ["O", 0.6039, 0.7887, 0.9585], ["O", 0.1197, 0.9732, 0.808], ["Y", 0.8444, 0.9996, 0.6732], ["O", 0.3711, 0.7318, 0.734], ["O", 0.4547, 0.9537, 0.9592], ["N", 0.8816, 0.6536, 0.8045], ["O", 0.0225, 0.6427, 0.6893], ["Al", 0.1881, 0.1608, 0.659], ["Al", 0.9596, 0.1176, 0.7847], ["O", 0.9174, 0.4915, 0.7516], ["O", 0.9188, 0.8054, 0.7162], ["Al", 0.3243, 0.9991, 0.9441], ["O", 0.5024, 0.007, 0.6443], ["O", 0.6496, 0.7503, 0.7275], ["O", 0.6576, 0.6403, 0.9097], ["O", 0.5231, 0.3508, 0.8966], ["Al", 0.0032, 0.1405, 0.9378], ["O", 0.9922, 0.4593, 0.643], ["N", 0.364, 0.186, 0.6492], ["O", 0.9668, 0.3785, 0.8505], ["Al", 0.868, 0.8227, 0.8079], ["Y", 0.8286, 0.5402, 0.7133], ["N", 0.6233, 0.5044, 0.689], ["Y", 0.7184, 0.9866, 0.741], ["O", 0.0254, 0.0243, 0.6434], ["Al", 0.5267, 0.3663, 0.6593], ["O", 0.9809, 0.9917, 0.9604], ["Al", 0.1406, 0.4704, 0.8389], ["N", 0.2834, 0.6452, 0.9574], ["Al", 0.6641, 0.6427, 0.6584], ["Al", 0.283, 0.0756, 0.7898], ["O", 0.8869, 0.0829, 0.9048], ["Al", 0.5174, 0.2918, 0.803], ["Al", 0.0196, 0.4876, 0.679], ["O", 0.8049, 0.4675, 0.9148], ["O", 0.368, 0.952, 0.6929], ["Y", 0.4577, 0.1681, 0.8661], ["N", 0.8182, 0.5924, 0.8661], ["O", 0.4461, 0.8268, 0.907], ["O", 0.1551, 0.3217, 0.959], ["O", 0.1126, 0.7773, 0.8614], ["N", 0.6601, 0.8067, 0.6512], ["N", 0.8722, 0.9162, 0.7722], ["N", 0.9186, 0.8982, 0.8489], ["Al", 0.4537, 0.7985, 0.944], ["O", 0.2087, 0.3289, 0.647], ["O", 0.1197, 0.2104, 0.7641], ["Al", 0.596, 0.7725, 0.8392], ["O", 0.3686, 0.2631, 0.7815], ["Y", 0.3414, 0.6655, 0.7836], ["O", 0.5208, 0.5002, 0.6394], ["O", 0.8373, 0.6901, 0.6455], ["N", 0.1512, 0.8542, 0.9597], ["O", 0.3717, 0.493, 0.7978], ["Al", 0.559, 0.9567, 0.8825], ["Al", 0.1463, 0.6919, 0.9485], ["N", 0.3077, 0.0026, 0.9048], ["N", 0.822, 0.679, 0.9595], ["Y", 0.4757, 0.8159, 0.6769], ["Y", 0.8209, 0.1602, 0.8499], ["O", 0.8569, 0.3611, 0.6977], ["O", 0.6591, 0.0936, 0.8176], ["O", 0.4239, 0.5934, 0.6907], ["O", 0.8308, 0.1465, 0.6448], ["N", 0.6598, 0.1461, 0.8842], ["O", 0.9914, 0.5493, 0.9634], ["O", 0.2016, 0.8799, 0.643], ["O", 0.7093, 0.3416, 0.9625], ["O", 0.0197, 0.3967, 0.9179], ["Y", 0.3759, 0.327, 0.93], ["Al", 0.4202, 0.4653, 0.8319], ["Y", 0.703, 0.1942, 0.6703], ["Al", 0.4662, 0.9613, 0.8178], ["N", 0.9765, 0.8769, 0.9045], ["Al", 0.356, 0.0143, 0.6592], ["Al", 0.7972, 0.765, 0.746], ["O", 0.2134, 0.1124, 0.8627], ["O", 0.1544, 0.5776, 0.8103], ["Al", 0.2946, 0.3696, 0.7685], ["N", 0.1518, 0.4618, 0.6964], ["N", 0.427, 0.1088, 0.815], ["O", 0.4141, 0.9189, 0.8578]]}, "definitions": "The barrier for holes is the channel's valence edge less the insulator's, and that for electrons is the insulator's conduction edge less the channel's. By our own rule, the glass's valence edge passes over one filled level for every 20 anions, which in oxides usually puts it 0.2 to 0.7 eV under the highest, and with nitrogen can put it further. Its conduction edge passes over up to as many empty levels that are spread over fewer than ten atoms.", "run_times": ["r²SCAN and HSE06 on the channel's crystal (4 atoms): 11 s on 16 vCPUs (Intel Xeon).", "melt, quench and vibrations of the glass with PET-MAD, 6 runs (118 atoms): 1,115 to 1,264 s each on 4 vCPUs (Intel Xeon).", "r²SCAN relaxation of the glass in the DFT code, 6 runs (118 atoms): 129 to 328 s each on 16 vCPUs (AMD EPYC, Intel Xeon).", "levels of the glass in the DFT code, once with HSE06 and twice with dielectric-dependent PBE0, 6 runs (118 atoms): 166 to 237 s each on 16 vCPUs (AMD EPYC).", "melt and quench of the insulator on the channel with PET-MAD, 10 runs (301 atoms): 1,020 to 1,540 s each on 16 vCPUs (AMD EPYC, Intel Xeon).", "r²SCAN relaxation of the stack in the DFT code, 10 runs (391 atoms): 407 to 665 s each on 16 vCPUs (AMD EPYC)."]}